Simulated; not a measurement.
{"formula": "MoPt9Cu2", "space_group": "P4/mmm", "property": "plasma frequency and Fermi velocity", "method": {"name": "r²SCAN", "program": "The DFT code and BoltzTraP2 26.3.1", "known_error": "In our tests on 28 metals, its plasma frequencies missed the measured ones by 13% in the median and were mostly too high, most of all in the magnets Fe and FeSn, at 1.7 and 2.6 times the measured."}, "notes": ["BoltzTraP2 interpolated the bands from 5066 irreducible k-points. The sums over the Fermi surface are at 300 K, without spin–orbit coupling. The plasma frequency is Drude's, unscreened. All electrons are taken to have one mean free path λ, which isn't calculated. Correlations that make electrons heavier are left out."], "structure": {"cell": {"a": 3.889, "c": 11.642}, "sites": [["Mo", "1a", 0, 0, 0], ["Pt", "1c", 0.5, 0.5, 0], ["Pt", "2e", 0, 0.5, 0.5], ["Pt", "2h", 0.5, 0.5, 0.3345], ["Pt", "4i", 0, 0.5, 0.167], ["Cu", "2g", 0, 0, 0.3374]], "relaxed_in": "r²SCAN", "starting_structure": "a calculated one from the Alexandria database"}, "values": {"plasma_frequency_eV": 4.22, "rms_fermi_velocity_1e5_m_per_s": 3.19, "resistivity_times_mean_free_path_1e-16_ohm_m2": 9.81, "lowest_plasma_frequency_eV": 3.23, "highest_plasma_frequency_eV": 4.64, "resistivity_times_mean_free_path_along_best_axis_1e-16_ohm_m2": 8.33, "resistivity_times_mean_free_path_along_worst_axis_1e-16_ohm_m2": 15.3}, "ground_state": {"method": "r²SCAN", "program": "dft", "energy_above_hull_meV_per_atom": 30, "magnetic_order": "none"}, "notes_on_the_results": {"notes": ["The plasma frequency is 4.64 eV in the ab plane and 3.23 along c, with a root mean square of 4.22. On their own k-mesh, these sums have 0.98 states per eV and atom at the Fermi level.", "The resistivity times λ is 8.33 × 10⁻¹⁶ Ω m² in the ab plane and 15.3 along c, with a harmonic mean of 9.81."]}, "run_times": {"this_property": ["r²SCAN single point with band energies (12 atoms, 256 k-points, bands at 56 k-points): 16 s on 4 vCPUs (AMD EPYC).", "r²SCAN single point with band energies, 18 runs (12 atoms, 256 k-points): from 12 s (bands at 126 k-points) to 31 s (bands at 320 k-points) on 16 vCPUs (AMD EPYC), summing to 6.7 min.", "BoltzTraP2, band interpolation and Boltzmann transport, 5 runs (12 atoms): from 4 s (10 bands, 56 irreducible k-points) to 29 s (11 bands, 1,836 irreducible k-points) on 4 vCPUs (AMD EPYC), summing to 50 s.", "BoltzTraP2, band interpolation and Boltzmann transport (12 atoms, 11 bands, 5,066 irreducible k-points): 1.9 min on 32 vCPUs (AMD EPYC).", "Together these used 2.9 vCPU-hours."]}}